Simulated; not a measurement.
{"formula": "Ru4AgGa5", "space_group": "P4/mmm", "property": "Mössbauer parameters", "of": {"nucleus": "99Ru"}, "method": {"name": "r²SCAN", "program": "dft", "known_error": "In our tests its isomer shifts missed 11 measured ones by 0.06 mm/s on average, of a range of 1.9."}, "notes": ["The parameters are for atoms at rest. Velocities are for the γ ray of 89.4 keV. The coupling is eQVzz, for the excited level's tabulated quadrupole moment Q of +231 mb (Stone, IAEA, INDC(NDS)-0833, 2021). A site's number counts its element's sites in the structure's order.", "The isomer shift is against Ru metal, from the density at the nucleus by a straight line that is fitted to the measured shifts of 11 sites. Four of those are complex ions, which we calculated in salts of our own choice. We haven't compared this nucleus's calculated couplings with measured ones."], "values": {"sites": {"Ru1": {"isomer_shift_mm_per_s": -0.62, "quadrupole_coupling_mm_per_s": 0.28, "Vzz_1e21_V_per_m2": 3.6, "asymmetry": 0, "Vzz_axis": "along c"}, "Ru2": {"isomer_shift_mm_per_s": -0.62, "quadrupole_coupling_mm_per_s": -0.11, "Vzz_1e21_V_per_m2": -1.41, "asymmetry": 0, "Vzz_axis": "along c"}}, "mean_isomer_shift_mm_per_s": -0.62}, "structure": {"cell": {"a": 3.059, "c": 15.032}, "sites": [["Ru", "2g", 0, 0, 0.2028], ["Ru", "2g", 0, 0, 0.4018], ["Ag", "1a", 0, 0, 0], ["Ga", "1d", 0.5, 0.5, 0.5], ["Ga", "2h", 0.5, 0.5, 0.118], ["Ga", "2h", 0.5, 0.5, 0.3061]], "relaxed_in": "r²SCAN", "starting_structure": "a calculated one from the Alexandria database"}, "ground_state": {"method": "r²SCAN", "program": "dft", "energy_above_hull_meV_per_atom": 74, "magnetic_order": "none"}, "notes_on_the_results": {"notes": ["At Ru2, a coarser mesh of k-points changes the quadrupole coupling by 0.02 mm/s.", "By Löwdin's projections, Ru1's d orbitals hold 7.59 electrons, and dxy + dx²−y² − (dxz + dyz)/2 − dz² is −0.03, with z along the axis of Vzz; Ru2's d orbitals hold 7.53 electrons, and dxy + dx²−y² − (dxz + dyz)/2 − dz² is 0.00, with z along the axis of Vzz. These counts move charge from anions to cations, so they compare only between sites with like neighbours, and to about 0.03 electron. A positive imbalance makes Vzz more positive, but uneven p orbitals, which aren't counted, often outweigh it."]}, "run_times": {"this_property": ["r²SCAN single point with electric field gradients (10 atoms, 2,888 k-points): 19 s on 16 vCPUs (AMD EPYC).", "r²SCAN single point with electric field gradients (10 atoms, 1,350 k-points): 47 s on 4 vCPUs (Intel Xeon).", "r²SCAN single point (10 atoms, 676 k-points): 38 s on 4 vCPUs (Intel Xeon).", "Together these used 11 vCPU-minutes."]}}